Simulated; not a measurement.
{"formula": "Ti4NbNi5Sn5", "space_group": "R3m", "property": "optical response and colour of a metal", "method": {"name": "r²SCAN", "program": "dft", "known_error": "In our tests on 21 metals, its reflectance near 633 nm missed the measured one by 4 percentage points in the median, but by 19 to 28 in copper, TiN and AuAl₂, and in an earlier test by 38 in VN."}, "notes": ["The spectrum is that of independent particles, without local fields or spin–orbit coupling. The free electrons' damping isn't calculated, but taken as 0.1 eV. The transitions between bands are smeared by 0.1 eV, and their lifetimes, which would smooth peaks and dips, are left out.", "A reflectance is a flat surface's at normal incidence, and the colour is that of its mirror reflection in daylight. They and ε are means over polarisations. The film is free-standing and has that mean ε, and the sunlight is AM1.5G. The sphere is far smaller than the wavelength, and a value for a range is a mean over photon energy.", "The lowest plasmon is taken as the first energy at which ε₁ rises through zero with an ε₂ under 2, or under 5 if that zero is sharp. The strongest peak of energy loss can lie far higher. Over 8 eV ε₁ often grazes zero, so the plasmon can be many eV wide, and another zero could have counted. Its energy hasn't been tested against measurement."], "values": {"unscreened_plasma_energy_of_free_electrons_eV": 1.65, "least_unscreened_plasma_energy_over_polarisations_eV": 1.0, "polarisation_of_plasmon_and_onset": "across c", "lowest_plasmon_eV": 15.66, "interband_onset_eV": null, "reflectance_percent": {"450 nm": 52, "550 nm": 56, "633 nm": 55, "650 nm": 55}, "permittivity_at_633_nm": {"ε1": 20, "ε2": 29}, "interband_ε2": {"0.5 eV": 3.4, "0.75 eV": 2.1, "1 eV": 0.99, "1.25 eV": 3.7, "1.5 eV": 16, "2 eV": 29, "3 eV": 16, "5 eV": 8.5}, "colour_CIELAB": {"L*": 79, "a*": -1, "b*": 4, "C*": 4}, "sunlight_absorbed_by_an_opaque_piece_percent": 50, "daylight_through_a_10_nm_film_percent": 15, "width_of_hyperbolic_range_eV": 0.0, "absorption_of_a_small_sphere_in_water_um2_per_um3": {"400 to 700 nm": 10, "700 to 1350 nm": 1.1}, "mean_interband_ε2_from_800_to_2500_nm": 4.3}, "structure": {"cell": {"a": 4.183, "c": 51.289}, "sites": [["Ti", "3a", 0, 0, 0], ["Ti", "3a", 0, 0, 0.1988], ["Ti", "3a", 0, 0, 0.3997], ["Ti", "3a", 0, 0, 0.7993], ["Nb", "3a", 0, 0, 0.599], ["Ni", "3a", 0, 0, 0.1494], ["Ni", "3a", 0, 0, 0.3498], ["Ni", "3a", 0, 0, 0.5491], ["Ni", "3a", 0, 0, 0.7496], ["Ni", "3a", 0, 0, 0.949], ["Sn", "3a", 0, 0, 0.0995], ["Sn", "3a", 0, 0, 0.3002], ["Sn", "3a", 0, 0, 0.4991], ["Sn", "3a", 0, 0, 0.6998], ["Sn", "3a", 0, 0, 0.8983]], "relaxed_in": "r²SCAN", "starting_structure": "a guess, made by putting other elements into another crystal's structure, and relaxing or resizing it with learned potentials"}, "ground_state": {"method": "r²SCAN", "program": "dft", "energy_above_hull_meV_per_atom": 10, "magnetic_order": "none"}, "notes_on_the_results": {"notes": ["The free electrons' plasma energy is 1.65 eV (1.9 across c and 1.0 along c). The plasmon is given for light polarised across c, where the crystal conducts best. That polarisation's ε₁ first rises through zero at 0.42 eV, but with an ε₂ of 7.7 that is too damped to count as a plasmon. The lowest zero that is sharp, or has little loss, is the plasmon at 15.66 eV.", "Up to 8 eV, the mean ε₂ of the transitions between bands has local peaks of 32 at 2.1 eV, 20 at 4.1 eV and 8.6 at 6.2 eV. For light polarised across c, the ε₂ of the transitions between bands is already over 1 at 0.3 eV, the lowest energy that is looked at, so no onset is given. A clear window, in which it stays under 1 just above the plasmon, is looked for only where the plasmon lies under 5 eV.", "The absorption of a small sphere of it in water has no strong, clear peak between 0.5 and 5 eV, but rises to 63 μm² per μm³ by 5 eV. The sphere's plasmon needs ε₁ near −3.5 and a small ε₂.", "From 0.43 eV to 0.49 eV, ε₁ is negative for one polarisation and positive for another. But to count as hyperbolic it has to be larger in size than ε₂ in both, and no such range is 0.05 eV wide. Within that stretch it comes nearest at 0.46 eV, where ε is 3.5 + 5.9i across c and −4.8 + 11i along c.", "The remaining notes are on the crystal's structure and ground state.", "The ground state's Fermi level lies about 0.4 eV above a gap of about 0.4 eV, with 1 electron between them for every 15 atoms."]}, "run_times": {"this_property": ["r²SCAN single point with independent-particle optics (15 atoms, 256 k-points, 238 bands, k·p interpolation between the k-points): 5.6 min on 4 vCPUs (Intel Xeon)."]}}